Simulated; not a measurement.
{"material": "amorphous SiO₂/largely crystalline HfO₂ with an oxide layer of 75% La and 25% Rb", "family": "dipole layers between amorphous silica and largely crystalline hafnia", "design": {"dopant": "Rb", "codopant": "La", "share": 75}, "added_cations_1e14_per_cm2": {"La": 5.44, "Rb": 1.81}, "method": "Learned potentials made this structure. NEP89 quenched the two films, and PET-MAD relaxed them, and then, with every mass set to 25 u, melted the middle of the stack at 5000 K, held it at 3200 K for 4.5 ps, cooled it to 1400 K in 9 ps and then to 100 K, and relaxed it. r²SCAN at 500 eV (PAW, Γ point, dipole correction) then relaxed it for up to 12 steps, towards 0.12 eV/Å. Atoms tagged 0 stayed where the potentials put them, and those tagged 2 moved as one body. The undoped stacks' and crystalline oxides' values were calculated beforehand in the DFT code, with the same PAW files. A threshold shift is the vacuum step of a blank, which is the same stack with a layer of HfO₂, less this stack's.", "check_against_measurements": "This method missed its check: for six elements, differences between mean shifts were 0.32 V off, where 0.25 was allowed and predicting no change gives 0.44. That supports a large change's direction, and not its size. The other quantities are unchecked. No measured shift was compared for Rb.", "limits": "There is no silicon channel, gate metal or fixed charge, and the layer was put at the interface by hand. The potentials have no explicit long-range electrostatics. PET-MAD's energies favour large dipoles more than r²SCAN's do, so it probably exaggerates differences between layers. The slab's free faces can set its gap. The melt's height is fixed by an assumed volume for each oxide, which the added thickness mostly repeats.", "note": "This is one small glass. Its step scatters from glass to glass by 0.6 to 1.2 V, depending on the layer, so only the mean of many is a prediction. A state's shares are as the DFT code divides it among the atoms, and another division would give other shares.", "zero_of_the_shifts": "The blank only adds HfO₂ to HfO₂, which should shift nothing, yet its vacuum step lies 0.26 ± 0.05 V from that of the stack with no layer, for an unknown cause. So the zero of these shifts is unsure by about that much, and those from the blank were mostly more negative than the measured ones.", "threshold_shift_of_all_cells_V": {"mean": -1.153, "standard_error": 0.085, "cells": 126, "mean_from_the_stack_with_no_layer": -0.885}, "r2SCAN": {"vacuum_step_hafnia_less_silica_eV": 0.165, "slab_gap_eV": 4.109, "highest_filled_state_shares": {"O": 0.95, "Si": 0.0, "Hf": 0.05, "La": 0.0, "Rb": 0.0}, "lowest_empty_state_shares": {"O": 0.53, "Si": 0.04, "Hf": 0.17, "La": 0.24, "Rb": 0.01}, "threshold_shift_V": -2.06, "largest_force_left_eV_per_angstrom": 0.099, "dopants": {"La": {"effective_coordination_number": 5.39, "oxygen_bond_angstrom": 2.426, "share_of_its_oxygens_on_Si": 0.57, "share_of_its_oxygens_on_Hf": 0.61}, "Rb": {"effective_coordination_number": 7.02, "oxygen_bond_angstrom": 2.948, "share_of_its_oxygens_on_Si": 1.0, "share_of_its_oxygens_on_Hf": 0.0}}, "Si_O_Si_bridges": 40, "oxygens_on_one_Si": 16, "O_O_bonds": 0}, "structure_from_the_learned_potentials": {"cell_angstrom": [10.5, 10.5, 30.0], "elements": "O O O O Si Si O Si Si Si Si O O Si O O O O Si O O O Si O O O Si Si O Si Si Si Si O O O O Si O O O Si O Si O O O O Si O O O O O O Si Si O Si O O O O O Si O O O O Si O O Hf O O O O O O O O O O O O O O Hf O Hf O Hf O O Hf O O O O O Hf Hf O Hf O O O O O Hf O Hf Hf Hf O Hf O Hf O Hf O O O O O O Hf Hf Hf O Hf O O O Hf Hf Hf O O O O Hf Hf O O La La O O Rb Rb O La O La O O La O La O O", "tags": "111001101011111101001001001001000101011101111011100000110100111010100101112111121122211222112212121121212222222112221212121211122212112121121112111111111111111111", "positions_angstrom": [[1.926, 3.136, 10.779], [0.858, 8.071, 11.973], [2.732, 6.613, 13.145], [1.158, 9.436, 7.533], [10.282, 9.322, 8.339], [7.688, 6.836, 11.597], [3.408, 2.822, 15.493], [3.871, 9.848, 6.847], [2.023, 9.481, 15.616], [7.702, 5.45, 6.798], [3.891, 0.201, 9.786], [4.297, 6.718, 11.107], [1.143, 5.555, 11.362], [1.21, 6.586, 12.608], [0.865, 1.975, 15.332], [6.353, 4.324, 15.181], [6.388, 6.367, 6.599], [2.302, 2.118, 13.125], [8.786, 3.986, 9.192], [4.925, 8.612, 6.677], [10.337, 4.341, 9.49], [4.45, 1.598, 9.168], [5.206, 7.167, 7.36], [6.654, 10.315, 12.801], [5.641, 7.363, 8.925], [8.546, 9.056, 5.759], [5.696, 9.29, 11.98], [4.771, 2.083, 7.655], [7.656, 3.997, 6.064], [1.296, 4.5, 10.168], [1.164, 9.407, 5.921], [3.706, 4.853, 8.255], [9.131, 0.048, 6.162], [4.879, 4.854, 9.367], [3.899, 6.18, 7.32], [8.073, 3.421, 10.522], [9.299, 10.493, 7.792], [7.956, 3.866, 15.334], [2.088, 5.849, 17.028], [7.849, 6.026, 12.948], [9.624, 7.906, 7.878], [9.979, 8.572, 11.334], [5.277, 6.06, 13.485], [8.009, 9.718, 13.627], [4.501, 2.776, 11.81], [0.422, 7.996, 5.513], [2.842, 0.735, 10.897], [6.779, 5.782, 10.732], [5.389, 6.23, 10.043], [3.931, 3.467, 7.423], [6.352, 2.299, 7.523], [4.395, 0.877, 6.612], [0.125, 0.099, 5.455], [2.744, 9.601, 5.662], [0.298, 6.244, 13.856], [3.003, 2.24, 11.668], [9.46, 7.758, 6.243], [9.111, 9.497, 12.356], [7.792, 2.586, 6.869], [8.871, 6.288, 6.023], [8.288, 2.771, 16.476], [8.568, 0.329, 14.585], [9.085, 7.272, 10.915], [8.246, 1.367, 5.88], [2.369, 1.842, 14.756], [8.867, 2.793, 8.081], [2.326, 9.829, 17.189], [2.251, 5.004, 8.954], [7.91, 5.144, 8.404], [4.212, 6.987, 12.724], [3.472, 9.816, 8.435], [10.292, 9.433, 9.956], [1.9, 2.522, 19.344], [5.748, 9.489, 20.79], [1.492, 9.521, 24.542], [8.465, 7.776, 18.881], [3.264, 4.142, 18.798], [0.438, 6.028, 20.583], [8.421, 6.082, 20.906], [6.734, 6.022, 24.544], [5.565, 6.809, 16.207], [4.572, 8.584, 12.897], [1.806, 7.77, 22.725], [9.55, 9.526, 24.492], [9.546, 6.03, 24.499], [5.819, 4.625, 18.543], [3.174, 2.626, 20.922], [5.587, 0.773, 24.113], [4.337, 4.28, 22.532], [8.179, 6.026, 23.023], [3.189, 9.464, 20.845], [4.574, 7.762, 20.449], [4.336, 0.773, 22.527], [7.062, 4.275, 22.729], [7.185, 6.076, 19.253], [7.061, 0.774, 22.728], [3.194, 6.017, 20.751], [4.292, 6.033, 24.49], [8.455, 9.54, 20.916], [0.477, 2.497, 20.754], [5.59, 4.274, 24.116], [4.637, 0.736, 20.392], [7.06, 7.774, 22.731], [4.594, 4.277, 20.345], [1.81, 0.773, 22.725], [9.589, 0.774, 22.538], [9.548, 2.524, 24.494], [6.735, 9.524, 24.545], [1.807, 4.277, 22.719], [2.924, 9.522, 23.009], [4.293, 9.525, 24.482], [9.784, 0.802, 20.382], [1.93, 9.57, 19.158], [0.344, 0.772, 24.12], [9.588, 4.277, 22.54], [5.586, 7.774, 24.117], [8.538, 0.461, 18.714], [0.345, 4.273, 24.12], [3.157, 0.846, 19.081], [0.342, 7.771, 24.123], [0.427, 9.221, 15.515], [1.491, 6.019, 24.543], [0.435, 9.547, 20.559], [1.491, 2.526, 24.536], [5.744, 6.022, 20.686], [5.626, 2.511, 20.35], [6.909, 6.444, 14.793], [2.927, 6.024, 23.011], [8.177, 9.524, 23.021], [4.294, 2.525, 24.481], [9.803, 4.269, 20.402], [6.735, 2.524, 24.54], [5.963, 7.831, 18.819], [8.516, 5.432, 15.676], [8.179, 2.524, 23.019], [9.877, 7.76, 20.38], [2.926, 2.526, 23.007], [8.476, 2.483, 20.748], [0.644, 0.912, 18.749], [9.589, 7.771, 22.539], [0.756, 7.75, 18.736], [1.892, 5.972, 19.062], [7.193, 9.458, 19.342], [4.336, 7.773, 22.529], [2.884, 8.138, 15.42], [4.173, 4.72, 16.488], [0.307, 6.811, 15.989], [7.574, 8.349, 14.403], [5.832, 0.299, 18.599], [10.122, 1.99, 12.579], [7.603, 0.746, 9.948], [0.74, 4.202, 18.889], [7.193, 2.552, 18.597], [8.483, 4.542, 18.893], [6.536, 3.818, 12.415], [5.09, 9.958, 10.619], [2.73, 0.222, 14.816], [9.825, 0.81, 16.422], [3.33, 7.862, 18.824], [4.567, 8.703, 16.933], [8.252, 3.324, 13.846], [6.75, 8.159, 11.486]]}, "structure_after_r2SCAN": {"cell_angstrom": [10.5, 10.5, 30.0], "elements": "O O O O Si Si O Si Si Si Si O O Si O O O O Si O O O Si O O O Si Si O Si Si Si Si O O O O Si O O O Si O Si O O O O Si O O O O O O Si Si O Si O O O O O Si O O O O Si O O Hf O O O O O O O O O O O O O O Hf O Hf O Hf O O Hf O O O O O Hf Hf O Hf O O O O O Hf O Hf Hf Hf O Hf O Hf O Hf O O O O O O Hf Hf Hf O Hf O O O Hf Hf Hf O O O O Hf Hf O O La La O O Rb Rb O La O La O O La O La O O", "tags": "111001101011111101001001001001000101011101111011100000110100111010100101112111121122211222112212121121212222222112221212121211122212112121121112111111111111111111", "positions_angstrom": [[1.926, 3.121, 10.703], [0.871, 8.085, 11.927], [2.736, 6.633, 13.115], [1.158, 9.436, 7.533], [10.282, 9.322, 8.339], [7.692, 6.888, 11.57], [3.472, 2.891, 15.431], [3.871, 9.848, 6.847], [1.967, 9.635, 15.515], [7.702, 5.45, 6.798], [3.879, 0.209, 9.785], [4.282, 6.736, 11.072], [1.154, 5.546, 11.355], [1.213, 6.606, 12.578], [0.895, 2.132, 15.297], [6.388, 4.428, 15.115], [6.388, 6.367, 6.599], [2.294, 2.263, 13.077], [8.786, 3.986, 9.192], [4.925, 8.612, 6.677], [10.332, 4.359, 9.478], [4.45, 1.598, 9.168], [5.206, 7.167, 7.36], [6.646, 10.372, 12.744], [5.641, 7.363, 8.925], [8.546, 9.056, 5.759], [5.697, 9.321, 11.951], [4.771, 2.083, 7.655], [7.656, 3.997, 6.064], [1.29, 4.502, 10.155], [1.164, 9.407, 5.921], [3.706, 4.853, 8.255], [9.131, 0.048, 6.162], [4.89, 4.861, 9.354], [3.899, 6.18, 7.32], [8.068, 3.428, 10.514], [9.299, 10.493, 7.792], [8.001, 4.018, 15.287], [2.1, 6.002, 16.958], [7.866, 6.141, 12.947], [9.624, 7.906, 7.878], [9.98, 8.599, 11.324], [5.292, 6.106, 13.428], [8.002, 9.81, 13.596], [4.514, 2.797, 11.752], [0.422, 7.996, 5.513], [2.848, 0.747, 10.907], [6.783, 5.808, 10.736], [5.393, 6.232, 10.041], [3.931, 3.467, 7.423], [6.352, 2.299, 7.523], [4.395, 0.877, 6.612], [0.125, 0.099, 5.455], [2.744, 9.601, 5.662], [0.29, 6.29, 13.816], [3.012, 2.276, 11.631], [9.46, 7.758, 6.243], [9.114, 9.526, 12.345], [7.792, 2.586, 6.869], [8.871, 6.288, 6.023], [8.333, 2.929, 16.426], [8.528, 0.471, 14.511], [9.083, 7.313, 10.871], [8.246, 1.367, 5.88], [2.383, 1.965, 14.7], [8.867, 2.793, 8.081], [2.281, 10.008, 17.076], [2.251, 5.004, 8.954], [7.91, 5.144, 8.404], [4.209, 7.019, 12.686], [3.472, 9.816, 8.435], [10.297, 9.461, 9.949], [1.86, 2.705, 19.258], [5.725, 9.672, 20.697], [1.463, 9.712, 24.435], [8.422, 7.958, 18.776], [3.227, 4.308, 18.711], [0.41, 6.216, 20.495], [8.393, 6.277, 20.796], [6.705, 6.213, 24.438], [5.504, 6.94, 16.114], [4.566, 8.617, 12.86], [1.777, 7.961, 22.618], [9.521, 9.716, 24.386], [9.517, 6.221, 24.393], [5.777, 4.799, 18.448], [3.141, 2.816, 20.817], [5.558, 0.964, 24.007], [4.308, 4.471, 22.425], [8.15, 6.217, 22.916], [3.163, 9.655, 20.737], [4.549, 7.952, 20.349], [4.308, 0.964, 22.42], [7.033, 4.466, 22.622], [7.15, 6.259, 19.153], [7.032, 0.965, 22.622], [3.169, 6.205, 20.644], [4.264, 6.224, 24.383], [8.424, 9.728, 20.805], [0.444, 2.675, 20.661], [5.562, 4.465, 24.01], [4.599, 0.919, 20.29], [7.032, 7.966, 22.625], [4.567, 4.458, 20.256], [1.781, 0.964, 22.618], [9.56, 0.965, 22.432], [9.519, 2.715, 24.387], [6.706, 9.716, 24.438], [1.778, 4.468, 22.612], [2.896, 9.713, 22.902], [4.264, 9.716, 24.375], [9.75, 0.983, 20.282], [1.896, 9.756, 19.064], [0.315, 0.963, 24.013], [9.559, 4.468, 22.433], [5.557, 7.965, 24.011], [8.505, 0.636, 18.606], [0.316, 4.464, 24.014], [3.114, 1.03, 18.984], [0.313, 7.962, 24.016], [0.37, 9.396, 15.412], [1.462, 6.21, 24.436], [0.405, 9.727, 20.448], [1.462, 2.717, 24.429], [5.718, 6.213, 20.585], [5.59, 2.697, 20.266], [6.898, 6.56, 14.761], [2.898, 6.215, 22.905], [8.148, 9.715, 22.914], [4.265, 2.716, 24.374], [9.765, 4.453, 20.303], [6.706, 2.715, 24.434], [5.92, 8.024, 18.704], [8.509, 5.588, 15.655], [8.15, 2.715, 22.913], [9.839, 7.942, 20.274], [2.897, 2.717, 22.9], [8.444, 2.665, 20.632], [0.608, 1.095, 18.648], [9.56, 7.962, 22.432], [0.718, 7.916, 18.63], [1.861, 6.151, 18.996], [7.153, 9.646, 19.244], [4.307, 7.964, 22.422], [2.774, 8.258, 15.334], [4.147, 4.828, 16.453], [0.325, 6.972, 15.932], [7.538, 8.473, 14.399], [5.788, 0.494, 18.516], [10.128, 2.049, 12.543], [7.603, 0.753, 9.955], [0.702, 4.39, 18.806], [7.149, 2.724, 18.526], [8.445, 4.73, 18.8], [6.527, 3.876, 12.452], [5.089, 9.964, 10.585], [2.714, 0.337, 14.696], [9.812, 0.968, 16.374], [3.29, 8.06, 18.729], [4.512, 8.852, 16.83], [8.321, 3.472, 13.805], [6.751, 8.203, 11.445]]}, "run_times": ["melt and quench of 2 cells with the learned potential PET-MAD, 64 runs (162 atoms): 1,971 to 5,144 s each on 4 vCPUs (AMD EPYC, Intel Xeon).", "r²SCAN relaxation, 126 runs (162 atoms): 99 to 1,410 s each on 16 vCPUs (AMD EPYC, Intel Xeon).", "HSE06 single point, 4 runs (162 atoms): 381 to 1,614 s each on 16 vCPUs (AMD EPYC, Intel Xeon)."]}